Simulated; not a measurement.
{"formula": "LaPdGa", "space_group": "Pnma", "property": "electric field gradients and quadrupole couplings", "method": {"name": "r²SCAN", "program": "our DFT code", "known_error": "In our tests on 74 crystals, 83 quadrupole couplings of various elements lay typically 10% from the measured ones, and within 25% four times in five, though small ones can be far off."}, "notes": ["The gradients are for atoms at rest. Vzz is the tensor's principal value of largest size. A coupling is the size of eQVzz/h, for the isotope's tabulated quadrupole moment Q (Stone, IAEA, INDC(NDS)-0833, 2021).", "The gradient at Pd is what is left of large parts that cancel. In our repeats of gradients over 0.3 × 10²¹ V/m² that passed our other checks, our DFT code's and VASP's sizes differed by over a quarter at 3 of 36 sites of Pd and 12 of 55 of Pt."], "caution": "Some of these results are doubtful; see the notes after them.", "structure": {"cell": {"a": 7.289, "b": 4.642, "c": 7.707}, "sites": [["La", "4c", 0.0319, 0.25, 0.192], ["Pd", "4c", 0.2903, 0.25, 0.9023], ["Ga", "4c", 0.1638, 0.25, 0.5772]], "relaxed_in": "r²SCAN", "starting_structure": "a calculated one from the Open Quantum Materials Database"}, "values": {"sites": {"La": {"Vzz_1e21_V_per_m2": 5.84, "asymmetry": 0.72, "isotope": "139La", "quadrupole_coupling_size_MHz": 29.1, "highest_NQR_line_MHz": 5.89}, "Pd": {"Vzz_1e21_V_per_m2": 15.3, "asymmetry": 0.03, "isotope": "105Pd", "quadrupole_coupling_size_MHz": 244, "highest_NQR_line_MHz": 73.3}, "Ga": {"Vzz_1e21_V_per_m2": -4.15, "asymmetry": 1.0, "isotope": "69Ga", "quadrupole_coupling_size_MHz": 17.1, "highest_NQR_line_MHz": 9.89}}}, "ground_state": {"method": "r²SCAN", "program": "our DFT code", "energy_above_hull_meV_per_atom": 0, "magnetic_order": "none"}, "notes_on_the_results": {"notes": ["By Löwdin's projections, Ga's p orbital along the axis of Vzz holds 0.83 electrons, and the two across it 0.72 each on average. These counts move charge from anions to cations, so they compare only between sites with like neighbours, and to about 0.03 electron. In our tests an imbalance of under 0.2 electron followed the gradient poorly.", "At La and Pd, a coarser mesh of k-points may change the gradient by up to a quarter, or by 0.04 × 10²¹ V/m² where it is small.", "Where the asymmetry is near 1, Vzz's sign and axis say little.", "The remaining notes are on the crystal's structure and ground state.", "Only estimates put some other structures of this formula higher, so one may still be lower. They rest partly on a stored DFT result in ABINIT's r²SCAN, shifted by a fit to the scale of our DFT code's r²SCAN, and partly on a structure that a learned potential relaxed, and DFT didn't."]}, "run_times": {"this_property": ["Our DFT code, r²SCAN single point with electric field gradients, 2 runs (12 atoms): 12 s (756 k-points) and 14 s (350 k-points) on 16 vCPUs.", "Our DFT code, r²SCAN single point (12 atoms, 350 k-points): 14 s on 16 vCPUs (AMD EPYC).", "Together these used 11 vCPU-minutes."]}}